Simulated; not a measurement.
{"material": "amorphous Ge₃₅Se₃₅Te₃₀", "family": "selector and phase-change alloys", "design": {"base": "Ge", "second": "Te", "second_percent": 30, "third": "Se", "third_percent": 35, "fourth": null, "fourth_percent": 0}, "nominal_atomic_percent": {"Ge": 35.0, "Se": 35.0, "Te": 30.0}, "method": "A learned potential (a NEP) cooled 6 melts of about 100 atoms (starting temperature 1200 K) at 0.7 K/ps, under 0.3 GPa, and another, PET-MAD, annealed them. r²SCAN+rVV10 then relaxed each glass's atoms and volume at 0 K. The melts were cooled under a load, which was chosen to bring six trial glasses near their measured densities. So fast a quench leaves more disorder than a real glass has, and the composition may really crystallise or unmix. VASP then calculated the cells in r²SCAN+rVV10 at one k-point, without spin. A cell counts as relaxed if no force is over 0.15 eV/Å. A learned potential proposes how the ions follow a strain or a field, and directions in which it slides are pinned. That can leave one cell's modulus a fifth too high. The moduli are Voigt's averages, an upper bound. Neighbours are counted within 0.4 Å of the sum of their covalent radii but not across four-membered rings, and their means are over the atoms. The mean bond length averages each kind of bond's median. The formation energy is from the elements' crystals and molecules, whose runs had their own cutoff and k-meshes, with no correction. The electrons' responses are plain r²SCAN's. The spectrum is of independent electrons on a finer mesh, with the empty bands raised by HSE06's shift. Tauc's line is fitted where α is 100,000 to 400,000 per cm. The index is at 1550 nm, from that spectrum alone. The index leaves out the defects' absorption, below the Tauc gap or under 0.25 eV in r²SCAN. A nearly gapless cell's index can be a fifth from the others'.", "check_against_measurements": {"summary": "Against measurements on chalcogenide films and glasses, this method's mean error, and its root-mean-square error in a change, were: density 3% low and 4% (32 cases, and 1 with no value); Young's modulus 14% low and 20% (32 cases); index 7% high and 11% (18 cases); dielectric constant κ 4% high and 24% (8 cases, and 2 with no value); Tauc gap 22% low and 29% (27 cases). Over amorphous materials of all sorts, they were 1% high and 2% for 50 bond lengths, and 1% high and 13% for 53 coordination numbers. Between like materials the Tauc gap did no better than predicting no change. There were too few cases to judge dielectric constant κ. No formation energy or thermal conductivity was compared.", "properties": {"density": {"bar": "met", "least_change_taken_as_resolved": "10%"}, "Young's modulus": {"bar": "missed, with an error in a change of 20%, against a bar of 13% and 44% for predicting no change", "least_change_taken_as_resolved": "22%"}, "refractive index": {"bar": "missed, with an error in a change of 11%, against a bar of 3.5% and 22% for predicting no change", "least_change_taken_as_resolved": "13%"}, "mean bond length": {"bar": "missed, with an error in a change of 2.7% among films, against a bar of 2% and 22% for predicting no change", "least_change_taken_as_resolved": "4%"}, "mean coordination number": {"bar": "missed, with an error in a change of 13% (15% among films), against a bar of 10% and 69% for predicting no change", "least_change_taken_as_resolved": "17%"}}, "failed": {"Tauc gap, between like materials": "an error in a change of 29%, against a bar of 9% and 24% for predicting no change"}}, "remarks": ["Tauc's line is fitted to the cells' mean r²SCAN spectrum of independent electrons, raised by that much, where α is 100,000 to 400,000 cm⁻¹."], "density_g_per_cm3": {"mean": 4.846, "standard_error": 0.025, "cells": 6}, "youngs_modulus_gpa": {"mean": 20.564, "standard_error": 0.487, "cells": 6}, "refractive_index": {"mean": 3.393, "standard_error": 0.063, "cells": 4}, "static_dielectric_constant": {"mean": 15.421, "standard_error": 1.129, "cells": 3}, "tauc_gap_ev": {"mean": 0.828, "standard_error": 0.033, "cells": 4}, "mean_coordination": {"mean": 2.717, "standard_error": 0.012, "cells": 6}, "mean_bond_length_angstrom": {"mean": 2.511, "standard_error": 0.004, "cells": 6}, "formation_energy_ev_per_atom": {"mean": -0.079, "standard_error": 0.003, "cells": 6}, "reuss_lower_bound_on_youngs_modulus_gpa": 18.55, "neighbours": {"Ge": {"Ge": {"number": 0.257, "median_distance_angstrom": 2.508}, "Se": {"number": 2.067, "median_distance_angstrom": 2.396}, "Te": {"number": 1.419, "median_distance_angstrom": 2.63}}, "Se": {"Ge": {"number": 2.067, "median_distance_angstrom": 2.396}, "Te": {"number": 0.038, "median_distance_angstrom": 2.602}}, "Te": {"Ge": {"number": 1.656, "median_distance_angstrom": 2.63}, "Se": {"number": 0.044, "median_distance_angstrom": 2.602}, "Te": {"number": 0.533, "median_distance_angstrom": 2.801}}}, "spectrum": {"note": "Near and below the gap it includes the defect states that so fast a quench leaves.", "photon_energy_ev": [0.3, 0.8, 1.3, 1.8, 2.3, 2.8, 3.3, 3.8], "epsilon_2": [0.0, 0.009, 2.84, 6.494, 8.562, 9.201, 8.92, 9.098]}, "notes_on_the_results": {"remarks": ["Cell 4 gave no response to a field. Its ε∞ was very uneven or far too large, as a level in the gap can make it, and is left out.", "HSE06's highest filled and lowest empty levels at Γ, which may be a defect's, lie 0.97, 1.12, 0.98, 1.13 eV apart in the cells. It puts the six levels on each side of the gap 0.40 eV further apart, on average, than r²SCAN does.", "The cells' own indices are 3.438, 3.200, 3.466, 3.463, and those cells' mean density is 4.869 g/cm³."]}, "run_times": ["melt and quench on a learned NEP in LAMMPS, and an anneal on PET-MAD-S 1.6, 6 runs (100 atoms): 678 to 720 s each on 4 vCPUs (Intel Xeon).", "r²SCAN+rVV10 relaxation in VASP, 6 runs (100 atoms): 374 to 1,259 s each on 16 vCPUs (AMD EPYC, Intel Xeon).", "r²SCAN response to a field in VASP, 4 runs (100 atoms): 1,137 to 2,491 s each on 16 vCPUs (AMD EPYC, Intel Xeon).", "r²SCAN+rVV10 force constants in VASP, 4 runs (100 atoms): 452 to 504 s each on 16 vCPUs (AMD EPYC, Intel Xeon).", "r²SCAN+rVV10 elastic constants in VASP, 6 runs (100 atoms): 682 to 1,099 s each on 16 vCPUs (AMD EPYC, Intel Xeon).", "HSE06 levels in VASP, 4 runs (100 atoms): 222 to 273 s each on 16 vCPUs (AMD EPYC).", "r²SCAN optical spectrum in VASP, 4 runs (100 atoms): 489 to 552 s each on 16 vCPUs (AMD EPYC)."]}